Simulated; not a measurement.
{"property": "charge levels of a point defect", "host": "polar orthorhombic HfO₂", "formula": "HfO2", "space_group": "Pca2_1", "defect": "Y on a site of Hf", "symbol": "Y_Hf", "method": "The defects' values and the gaps are calculated by DFT, and not measured. The main ones are the hybrid HSE06's, with PBE0's and r²SCAN's beside them where those were obtained. The program is the DFT code, a plane-wave PAW code, at 420 eV, with one mean-value k-point in each supercell. In every functional the cell is held at r²SCAN's lattice, and the host's sites and the distances between them are r²SCAN's. At each charge r²SCAN relaxed many starts in the small cell (sites, bonds made or broken, spins and random moves), and the best of those in the main cell. HSE06 then relaxed the best few at the charges that might be stable, with further starts where a carrier might settle on one atom. PBE0, whose gap is wider, relaxed HSE06's lowest states again. Charged cells have Kumagai and Oba's correction (Phys. Rev. B 89, 195205), by our own code, with the static permittivity. Band edges are the perfect crystal's in the same functional, a hybrid's from a coarse mesh plus r²SCAN's change to a fine one, and they aren't shifted to the measured gap. As a check of the size, r²SCAN's lowest structures were relaxed again in the large cell. There is no spin–orbit coupling, dispersion term or vibrational energy. Each run's spin is collinear and fixed. Open shells with no net spin were tried only on dangling bonds in a covalent crystal, or where some moments had turned over by themselves. Holes on separate anions were mostly tried only with parallel spins, so their net spin is undecided.", "known_error": "Against 60 measured levels of pairs, most of them in Si and none a deep one in an oxide, this method's HSE06 missed by 0.09 eV on average and by at most 0.42, so close levels or spins may be in the wrong order, and 14 of the 60 came out metastable or at or beyond a band's edge. Against 18 measured binding energies HSE06 missed by 0.21 eV on average and by at most 0.74, nearly always binding too strongly. Other functionals' values weren't checked against measurements. Levels in wide-gap oxides and nitrides are probably less sure, since they move with the share of exact exchange. The large cell moved about 95% of r²SCAN's levels and bindings by 0.09 eV or less, though it tends to move a layered host's further. Searching 61 defects again, with three times the random moves, found a lower state in HSE06 for 5 of them, by 0.2 to 0.5 eV, and at 7 of 183 stable charges.", "definitions": "Each charge has the lowest sites, shape and spin that were found for it, so a level may join states on unlike sites. Levels are thermodynamic. Stable charges, structures and unlabelled values are HSE06's. A level at or just beyond an edge is of a localised state, and may lie inside the real gap, above all where HSE06's is too narrow. Another functional's values are for the same charges, from its own valence band, and may lie outside its own gap. They're left out where no such state was obtained in it, or its lowest isn't counted. A state isn't counted if a carrier has over 30% of its weight spread on the far half of the atoms, so shallow, hydrogen-like levels are missing, and such a donor or acceptor shows as charged across the gap. Nor is one in which the host breaks down at an extreme charge, by joining its anions with more holes than the parts bring or by further atoms leaving their sites, though most that have a milder charge's shape do count, as do most pairs with v_O at +2. Such states weren't searched in full. A state's energy is its cell's less the perfect cell's, with its electrons exchanged at the valence band's top and no reservoir for its atoms. Its nearest atoms are in Å from its middle. An atom's moment is the spin in its share of the cell, which can be a neighbour's dangling bond's. A small v is a vacancy.", "notes_with_values_in_HSE06_unless_they_name_another_method": ["At charges of +5 and above the search is much less sure in this polar host. In HSE06, like defects in polar HfO₂ and Hf₀.₅Zr₀.₅O₂ differed there by up to 2 eV.", "Some of these results are doubtful; see the notes after them."], "band_gap_eV": {"HSE06": 6.08, "PBE0": 6.85, "r2SCAN": 4.94}, "stable_charges_in_HSE06": [1, 0, -1], "charge_transition_levels": [{"transition": "(+1/0)", "above_valence_band_eV": {"HSE06": 0.45, "PBE0": 0.83, "r2SCAN": -0.12, "r2SCAN_in_the_large_cell": -0.1}, "below_conduction_band_in_HSE06_eV": 5.64}, {"transition": "(0/-1)", "above_valence_band_eV": {"HSE06": 0.59, "PBE0": 0.96, "r2SCAN": 0.01, "r2SCAN_in_the_large_cell": 0.03}, "below_conduction_band_in_HSE06_eV": 5.5}], "states": [{"method": "HSE06", "charge": 1, "stable_for_fermi_levels_eV": [0.0, 0.45], "net_spin_μB": 2, "structure": "One Y lies on a 7-fold site of Hf, with 7 O at 2.14 to 2.41 Å. Its largest moments, in μB, are 0.58 on O, 0.57 on O, 0.38 on O and 0.35 on O.", "energy_eV": {"HSE06": 11873.085}, "of_which_Kumagai_Oba_correction_eV": -0.005, "nearest_atoms": ["Y 0.00 0.00 0.00", "O 0.84 1.82 -0.74", "O 1.41 -1.03 1.33", "O -1.17 -1.41 -1.30", "O 1.60 -1.05 -1.28", "O -1.28 -1.38 1.34", "O -0.76 1.16 1.91", "O -2.01 1.08 -0.78", "O -3.02 1.68 1.84", "O -4.28 1.64 -0.67"], "next_state_found": {"method": "HSE06", "higher_by_eV": {"HSE06": 0.11}, "net_spin_μB": 2, "structure": "One Y lies on a 7-fold site of Hf, with 7 O at 2.15 to 2.40 Å. Its largest moments, in μB, are 0.75 on O, 0.61 on O, 0.33 on O and 0.13 on O."}}, {"method": "HSE06", "charge": 0, "stable_for_fermi_levels_eV": [0.45, 0.59], "net_spin_μB": 1, "structure": "One Y lies on a 7-fold site of Hf, with 7 O at 2.14 to 2.43 Å. Its largest moments, in μB, are 0.57 on O and 0.37 on O.", "energy_eV": {"HSE06": 11873.534}, "of_which_Kumagai_Oba_correction_eV": 0, "nearest_atoms": ["Y 0.00 0.00 0.00", "O 0.84 1.81 -0.78", "O 1.43 -1.05 1.29", "O -0.61 1.03 1.92", "O -1.17 -1.41 -1.34", "O -1.30 -1.41 1.29", "O 1.61 -1.06 -1.33", "O -2.04 1.05 -0.80", "O -4.31 1.62 -0.74"], "next_state_found": {"method": "HSE06", "higher_by_eV": {"HSE06": 0.09}, "net_spin_μB": 1, "structure": "One Y lies on a 7-fold site of Hf, with 7 O at 2.19 to 2.33 Å. Its largest moments, in μB, are 0.77 on O."}}, {"method": "HSE06", "charge": -1, "stable_for_fermi_levels_eV": [0.59, 6.08], "net_spin_μB": 0, "structure": "One Y lies on a 7-fold site of Hf, with 7 O at 2.15 to 2.34 Å.", "energy_eV": {"HSE06": 11874.12}, "of_which_Kumagai_Oba_correction_eV": 0.157, "nearest_atoms": ["Y 0.00 0.00 0.00", "O 0.89 1.79 -0.81", "O 1.43 -1.08 1.30", "O -1.85 1.02 -0.80", "O -0.61 0.99 1.95", "O -1.16 -1.46 -1.33", "O -1.30 -1.43 1.30", "O 1.61 -1.08 -1.32"]}], "search": {"charges_tried": [-8, -7, -6, -5, -4, -3, -2, -1, 0, 1, 2], "r2SCAN_relaxations_in_the_small_cell": 672, "r2SCAN_relaxations_in_the_main_cell": 62, "HSE06_relaxations": 38}, "host_crystal": {"lattice": "relaxed in r²SCAN", "primitive_cell_Å": ["0.0000 5.0304 0.0000", "0.0000 0.0000 5.0591", "5.2463 0.0000 0.0000"], "atoms_Å": ["Hf 0.1704 1.1720 0.0018", "Hf 5.0759 3.8585 2.5313", "Hf 2.4527 1.1720 2.5313", "Hf 2.7936 3.8585 0.0018", "O 0.6975 2.1630 1.8247", "O 4.5489 2.8675 4.3542", "O 1.9257 2.1630 4.3542", "O 3.3206 2.8675 1.8247", "O 1.2181 4.8348 3.7957", "O 4.0283 0.1956 1.2662", "O 1.4051 4.8348 1.2662", "O 3.8412 0.1956 3.7957"], "static_permittivity_in_r2SCAN_xx_yy_zz": [19.2, 23.7, 22.0], "supercells": {"small": {"atoms": 96, "nearest_image_Å": 10.5}, "main": {"atoms": 144, "nearest_image_Å": 12.4, "matrix": [[-2, 1, -1], [1, -2, -1], [-1, -2, 1]], "k_point": [0.188, 0.187, -0.25]}, "large": {"atoms": 312, "nearest_image_Å": 16}}}, "notes_on_the_results": {"notes_with_values_in_HSE06_unless_they_name_another_method": ["In HSE06 this host's cell holds several electrons about 0.5 eV under the conduction band even around isovalent Zr, so a level within 0.7 eV of that band may be partly the host's own.", "As the cell gives it, Y_Hf would also take the charge -5 within 0.7 eV of the conduction band. That isn't counted, as those electrons may be the host's own, and so may those of any level as near to that band.", "Y_Hf(+1) has a state in which atoms of the host have joined or left their sites to take the further holes, which isn't counted. It would lie under the less positive charges for a Fermi level below 0.81 eV. The state that is given lies 0.58 eV above it.", "Y_Hf(+2) has a state in which atoms of the host have joined or left their sites to take the further holes, which isn't counted. It would lie under the less positive charges for a Fermi level below 0.64 eV.", "In HSE06 the host traps a hole by itself, 0.30 eV from the band's edge, so a further one that a defect holds no more than 0.05 eV deeper isn't counted."]}, "run_times": ["search of many r²SCAN relaxations, four at a time, in the small cell, 11 runs (96 atoms): 1,875 to 4,964 s each on 16 vCPUs (AMD EPYC).", "r²SCAN relaxation, in the main cell, 63 runs: 69 to 997 s each on 8 vCPUs (AMD EPYC, Intel Xeon).", "HSE06 band edges, in the primitive cell (12 atoms): 27 s on 32 vCPUs (AMD EPYC).", "r²SCAN band edges, in the primitive cell, 2 runs (12 atoms): 8 to 29 s each on 32 vCPUs (AMD EPYC).", "HSE06 relaxation, in the main cell, 39 runs: 7 to 29 s each on one H100.", "r²SCAN relaxation, in the large cell, 11 runs: 5 to 27 s each on one H100.", "PBE0 relaxation, in the main cell, 12 runs: 7 to 19 s each on one H100.", "PBE0 band edges, in the primitive cell (12 atoms): 25 s on 32 vCPUs (AMD EPYC)."]}